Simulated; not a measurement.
{"series": "Loss of a proton from M(I) with 1 × ethanolamine, at a net charge of +1", "what_changes": "the element M", "about": "These values are gathered from the members' own records, and the series may have further members that aren't given here. A pair of members is compared in the methods that have both. The methods disagree on it if two put it in opposite orders, each by more than any stated margin, and it's otherwise too close to tell if one is within that margin. Signs are counted likewise. A percentage is null where the mean size is within the margin. Agreement between methods doesn't show that they're right.", "quantities": [{"quantity": "pKa, with 12 outer waters", "methods_and_checks": ["Single points in def2-TZVPD and SMD water, with any CCSD(T) in a local approximation (DLPNO) and near its basis limit, on B3LYP-D4's structures and vibrations of the lowest forms that a learned potential proposed, at 25 °C. Any CCSD(T) has ωB97M-V's outer waters. All methods share their arrangements, which scatter by about 6 kJ/mol a solute, so small differences between members may be chance. Against 183 pKa values of complexes and oxoacids that were measured, or follow from measured constants, ωB97M-V's values with 12 outer waters were 1.6 powers of ten off on average (26% of their mean size), with a mean error of −0.3. The other methods' average misses were: PBE0-D3(BJ) 2.2, r²SCAN-D4 2.6, CCSD(T) 2.1 (on 81). Between like-charged cases that differ only in the ion or the ligand, the 1548 changes were off by 55% of their measured mean size, and 90% of the 1221 of a power of ten or more had the right sign. Within one oxidation state, the 563 changes were off by 80% of their measured mean size, and 85% of the 362 of a power of ten or more had the right sign. The check of ωB97M-V, whose marks were 2 powers of ten, 50% and 85%, was missed. "], "members": [{"member": "Cu", "note": "[Cu(C₂H₇NO)(H₂O)]⁺ ⇌ [Cu(C₂H₇NO)(OH)] + H⁺.", "ωB97M-V": 6.3, "PBE0-D3(BJ)": 4.7, "r²SCAN-D4": 3.8}, {"member": "Ag", "note": "[Ag(C₂H₇NO)(H₂O)]⁺ ⇌ [Ag(C₂H₇NO)(OH)] + H⁺.", "ωB97M-V": 11.8, "PBE0-D3(BJ)": 9.5, "r²SCAN-D4": 9.5}, {"member": "Au", "note": "[Au(C₂H₇NO)(H₂O)]⁺ ⇌ [Au(C₂H₇NO)(OH)] + H⁺.", "ωB97M-V": 5.0, "PBE0-D3(BJ)": 4.3, "r²SCAN-D4": 3.5, "CCSD(T)": 4.0}], "agreement": {"margin": 0.5, "all methods": {"on_each_member's_sign": {"agree": 3, "disagree": 0}, "on_each_pair's_order": {"agree": 2, "disagree": 0, "too_close_to_tell": 1}}, "PBE0-D3(BJ) against ωB97M-V": {"on_each_member's_sign": {"agree": 3, "disagree": 0}, "on_each_pair's_order": {"agree": 2, "disagree": 0, "too_close_to_tell": 1}, "mean_difference": -1.53, "mean_absolute_difference_as_percent_of_the_mean_size": 19.9, "mean_absolute_difference_in_changes_between_members_as_percent_of_their_mean_size": 23.5}, "r²SCAN-D4 against ωB97M-V": {"on_each_member's_sign": {"agree": 3, "disagree": 0}, "on_each_pair's_order": {"agree": 2, "disagree": 0, "too_close_to_tell": 1}, "mean_difference": -2.1, "mean_absolute_difference_as_percent_of_the_mean_size": 27.3, "mean_absolute_difference_in_changes_between_members_as_percent_of_their_mean_size": 14.7}}}, {"quantity": "pKa, with no outer waters", "methods_and_checks": ["Single points in def2-TZVPD and SMD water, with any CCSD(T) in a local approximation (DLPNO) and near its basis limit, on B3LYP-D4's structures and vibrations of the lowest forms that a learned potential proposed, at 25 °C. Each species' form was chosen by ωB97M-V, allowing for outer waters, and so needn't be its lowest without them, or in another method. Against 184 pKa values of complexes and oxoacids that were measured, or follow from measured constants, ωB97M-V's values with no outer waters were 3.7 powers of ten off on average (61% of their mean size), with a mean error of −1.6. The other methods' average misses were: PBE0-D3(BJ) 3.7, r²SCAN-D4 3.6, LC-ωPBE-D3(BJ) 3.8, CCSD(T) 4.3 (on 98). Between like-charged cases that differ only in the ion or the ligand, the 1583 changes were off by 91% of their measured mean size, and 87% of the 1256 of a power of ten or more had the right sign. Within one oxidation state, the 564 changes were off by 118% of their measured mean size, and 85% of the 363 of a power of ten or more had the right sign. The check of ωB97M-V, whose marks were 2 powers of ten, 50% and 85%, was missed. "], "members": [{"member": "Cu", "note": "[Cu(C₂H₇NO)(H₂O)₂]⁺ ⇌ [Cu(C₂H₇NO)(OH)] + H₂O + H⁺.", "ωB97M-V": 5.5, "PBE0-D3(BJ)": 7.8, "r²SCAN-D4": 6.1, "LC-ωPBE-D3(BJ)": 7.3, "CCSD(T)": 4.7}, {"member": "Ag", "note": "[Ag(C₂H₇NO)(H₂O)]⁺ ⇌ [Ag(C₂H₇NO)(OH)] + H⁺.", "ωB97M-V": 10.3, "PBE0-D3(BJ)": 11.8, "r²SCAN-D4": 9.7, "LC-ωPBE-D3(BJ)": 12.6, "CCSD(T)": 10.7}, {"member": "Au", "note": "[Au(C₂H₇NO)(H₂O)]⁺ ⇌ [Au(C₂H₇NO)(OH)] + H⁺.", "ωB97M-V": 3.7, "PBE0-D3(BJ)": 5.3, "r²SCAN-D4": 3.4, "LC-ωPBE-D3(BJ)": 6.1, "CCSD(T)": 4.4}], "agreement": {"margin": 0.5, "all methods": {"on_each_member's_sign": {"agree": 3, "disagree": 0}, "on_each_pair's_order": {"agree": 2, "disagree": 0, "too_close_to_tell": 1}}, "PBE0-D3(BJ) against ωB97M-V": {"on_each_member's_sign": {"agree": 3, "disagree": 0}, "on_each_pair's_order": {"agree": 3, "disagree": 0}, "mean_difference": 1.8, "mean_absolute_difference_as_percent_of_the_mean_size": 27.7, "mean_absolute_difference_in_changes_between_members_as_percent_of_their_mean_size": 12.1}, "r²SCAN-D4 against ωB97M-V": {"on_each_member's_sign": {"agree": 3, "disagree": 0}, "on_each_pair's_order": {"agree": 3, "disagree": 0}, "mean_difference": -0.1, "mean_absolute_difference_as_percent_of_the_mean_size": 7.7, "mean_absolute_difference_in_changes_between_members_as_percent_of_their_mean_size": 18.2}, "LC-ωPBE-D3(BJ) against ωB97M-V": {"on_each_member's_sign": {"agree": 3, "disagree": 0}, "on_each_pair's_order": {"agree": 3, "disagree": 0}, "mean_difference": 2.17, "mean_absolute_difference_as_percent_of_the_mean_size": 33.3, "mean_absolute_difference_in_changes_between_members_as_percent_of_their_mean_size": 9.1}, "CCSD(T) against ωB97M-V": {"on_each_member's_sign": {"agree": 3, "disagree": 0}, "on_each_pair's_order": {"agree": 2, "disagree": 0, "too_close_to_tell": 1}, "mean_difference": 0.1, "mean_absolute_difference_as_percent_of_the_mean_size": 9.7, "mean_absolute_difference_in_changes_between_members_as_percent_of_their_mean_size": 22.7}}}]}